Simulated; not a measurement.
{"formula": "MoRu7", "space_group": "P-6m2", "property": "vacancy", "of": {"defect": "Ru vacancy", "site": ["Ru", "3j", 0.497, 0.503, 0], "charge": 0}, "method": {"name": "r²SCAN supercell, relaxed in a fixed cell", "program": "dft", "known_error": "In 25 pure metals the vacancy's energy was 0.3 eV from the measured one on average and up to 1.1 eV off; no alloy or metallic compound was checked, and of magnetic compounds only two oxides, whose O vacancies were 0.3 and 0.9 eV too high."}, "notes": ["It is in a supercell of 48 atoms that repeats every 9.4 Å.", "In the compound the chemical potential of Ru is at most its element's, and wherever it is lower, the vacancy costs less by as much.", "An element's sites are numbered in the order in which the structure lists them."], "values": {"formation_energy_with_its_atom_put_in_its_element_eV": 2.81, "the_same_with_no_atom_moved_eV": 2.88, "element_as": "hcp Ru (space group P6_3/mmc)", "change_of_net_moment_muB": 0.0}, "structure": {"cell": {"a": 5.436, "c": 4.293}, "sites": [["Mo", "1a", 0, 0, 0], ["Ru", "1d", "1/3", "2/3", 0.5], ["Ru", "3j", 0.497, 0.503, 0], ["Ru", "3k", 0.8311, 0.1689, 0.5]], "relaxed_in": "r²SCAN", "starting_structure": "an ordered model of a disordered alloy, made by putting other elements into a structure from the Materials Project or the Crystallography Open Database and relaxing it with the learned potential PET-OMat"}, "ground_state": {"method": "r²SCAN", "program": "dft", "energy_above_hull_meV_per_atom": 0, "magnetic_order": "none"}, "notes_on_the_results": {"notes": ["Of the sites that DFT relaxed, the cheapest is Ru2.", "Relaxing moves the nearest atoms: 10 Ru by 0.01 Å inwards on average; 2 Mo by 0.02 Å inwards on average.", "A learned potential (PET-OMat) gave DFT its first guesses, and found no other low minimum by pushing the atoms around this vacancy. Also relaxed: Ru3, 0.12 eV higher (its largest move is Ru's 0.04 Å); Ru1, 0.46 eV higher (its largest move is Ru's 0.03 Å). Part of that comparison is only on the relaxation's coarser k-points."]}, "run_times": {"this_property": ["The learned potential PET-OMat, relaxations of a supercell with a vacancy (47 atoms, 3 defect positions): 44 s on 16 vCPUs (AMD EPYC).", "r²SCAN relaxation in a fixed cell, 3 runs (47 atoms, 3×3×3 k-mesh): from 40 s to 76 s (both of those: 5 steps) on 16 vCPUs (AMD EPYC), summing to 2.7 min.", "r²SCAN relaxation in a fixed cell (48 atoms, 3×3×3 k-mesh, 4 steps): 5 s on one H100 GPU.", "r²SCAN single point, 9 runs: from 6 s (8 atoms, 162 k-points) to 4.9 min (47 atoms, 3×3×3 k-mesh, spin-polarised) on 4 vCPUs, summing to 20 min.", "r²SCAN single point, 4 runs (47 atoms): from 22 s (3×3×3 k-mesh) to 3.1 min (6×6×6 k-mesh) on 16 vCPUs (AMD EPYC), summing to 7.1 min.", "Together these used 4.1 vCPU-hours and 5 s of an H100.", "Its runs, timed or not, include those on the perfect crystal, but not any shared ones behind its element's energy."]}}